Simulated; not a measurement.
{"material": "amorphous In₈₃Hf₁₇ oxide", "family": "amorphous oxide semiconductors", "design": {"base": "In", "second": "Hf", "second_percent": 17, "third": null, "third_percent": 0, "fourth": null, "fourth_percent": 0}, "nominal_atomic_percent": {"Hf": 6.58, "In": 32.11, "O": 61.32}, "method": "One cell of this glass, which learned potentials quenched from the melt and DFT then relaxed. One cell's values scatter about the glass's. Springs kept the hot anions from pairing. So fast a quench leaves more disorder than a real glass has, and the composition may really crystallise or unmix. VASP then calculated the cells in r²SCAN+rVV10 at one k-point, without spin. A cell counts as relaxed if no force is over 0.15 eV/Å. A learned potential proposes how the ions follow a strain or a field, and directions in which it slides are pinned. That can leave one cell's modulus a fifth too high. The moduli are Voigt's averages, an upper bound. Neighbours are counted within 1.32 times the cation's usual distance to its three nearest anions, and their means are over the cations. The mean bond length averages each kind of bond's median. The formation energy is from the elements' crystals and molecules, whose runs had their own cutoff and k-meshes, with no correction. The electrons' responses are plain r²SCAN's. ε∞ is from our DFT code, by perturbation theory on a 3×3×3 mesh, with the cells as VASP had relaxed them. The ions' part of κ is VASP's, with Born charges from a finite field at one k-point. The spectrum is VASP's, of independent electrons on a 3×3×3 mesh, with the empty bands raised by HSE06's shift. Tauc's line is fitted where α is 30,000 to 200,000 per cm, and no gap is given where it ends well below the cells' lowest transitions. The index is at 633 nm, from our DFT code's ε∞, with that spectrum's dispersion.", "check_against_measurements": {"summary": "Against measurements on dense films and bulk glasses of oxides and oxynitrides, this method's mean error, and its root-mean-square error in a change, were: density 1% low and 5% (45 cases); Young's modulus 18% low and 21% (29 cases); index 1% high and 3% (34 cases); dielectric constant κ 3% low and 37% (76 cases); Tauc gap 13% low and 23% (31 cases, and 1 with no value). Over amorphous materials of all sorts, they were 1% high and 2% for 50 bond lengths, and 1% high and 13% for 53 coordination numbers. No formation energy or thermal conductivity was compared. Those cases had ε∞ from VASP's finite field at one k-point, so the index and κ with our DFT code's ε∞ haven't been compared with measurements.", "properties": {"density": {"bar": "met", "least_change_taken_as_resolved": "12%"}, "Young's modulus": {"bar": "missed, with an error in a change of 21% (23% among films), against a bar of 11% and 64% for predicting no change", "least_change_taken_as_resolved": "26%"}, "refractive index": {"bar": "missed, with an error in a change of 4.1% among films, against a bar of 3.5% and 19% for predicting no change", "least_change_taken_as_resolved": "7%"}, "dielectric constant κ": {"bar": "missed, with an error in a change of 37% (45% among films), against a bar of 15% and 90% for predicting no change", "least_change_taken_as_resolved": "57%"}, "mean bond length": {"bar": "missed, with an error in a change of 2.7% among films, against a bar of 2% and 22% for predicting no change", "least_change_taken_as_resolved": "4%"}, "mean coordination number": {"bar": "missed, with an error in a change of 13% (15% among films), against a bar of 10% and 69% for predicting no change", "least_change_taken_as_resolved": "17%"}}}, "atoms_in_the_cell": {"Hf": 6, "In": 32, "O": 60}, "density_g_per_cm3": 7.045, "youngs_modulus_gpa": 106.463, "mean_coordination": 5.526, "mean_bond_length_angstrom": 2.132, "formation_energy_ev_per_atom": -2.104, "static_dielectric_constant": 14.775, "refractive_index": 2.124, "bulk_modulus_gpa": 106.676, "shear_modulus_gpa": 39.914, "electronic_dielectric_constant": 4.294, "hse06_gap_between_levels_at_gamma_ev": 2.618, "failures": [], "structure_from_the_learned_potential": {"cubic_cell_side_angstrom": 11.052, "positions_angstrom": {"Hf": [[1.553, 3.779, 1.459], [7.147, 10.45, 4.789], [6.977, 1.802, 7.031], [10.992, 6.073, 3.835], [3.494, 5.979, 4.156], [1.379, 0.221, 6.732]], "In": [[5.794, 2.891, 4.095], [7.808, 0.626, 1.904], [8.645, 8.419, 2.275], [9.649, 2.283, 4.637], [3.831, 2.688, 7.175], [3.614, 5.834, 7.601], [5.669, 8.134, 6.522], [1.722, 8.11, 6.356], [7.054, 3.26, 0.423], [1.426, 6.703, 9.912], [2.155, 2.783, 4.341], [9.607, 5.166, 0.729], [10.943, 9.898, 4.194], [3.815, 4.589, 10.544], [7.229, 10.639, 10.183], [3.856, 10.977, 4.489], [4.103, 0.032, 8.956], [5.094, 7.966, 9.627], [0.862, 4.805, 6.51], [5.118, 8.821, 2.513], [1.899, 8.803, 1.946], [0.584, 9.877, 9.625], [9.549, 4.534, 8.65], [11.039, 1.064, 1.435], [9.28, 10.444, 7.322], [8.818, 7.562, 9.645], [4.285, 1.174, 1.455], [8.979, 7.406, 6.054], [0.79, 2.089, 9.429], [7.384, 5.518, 3.838], [6.881, 5.072, 7.122], [6.535, 6.374, 1.003]], "O": [[3.366, 4.05, 8.625], [2.025, 5.31, 0.265], [3.574, 10.318, 2.389], [0.127, 2.999, 0.177], [10.937, 4.897, 2.208], [5.774, 4.815, 10.906], [8.434, 9.962, 0.845], [5.167, 7.878, 0.618], [10.92, 0.548, 8.092], [1.473, 8.507, 10.95], [0.957, 0.469, 10.744], [10.198, 5.764, 5.758], [1.508, 6.485, 7.744], [5.248, 4.975, 3.827], [8.844, 9.88, 3.776], [8.435, 0.803, 5.795], [5.287, 1.499, 8.112], [7.831, 1.412, 11.009], [6.374, 10.553, 2.895], [3.98, 1.86, 3.529], [0.249, 3.581, 4.858], [7.833, 3.49, 4.575], [5.955, 1.008, 5.316], [1.573, 6.466, 4.98], [8.555, 6.302, 7.961], [3.255, 2.829, 0.588], [9.1, 6.843, 3.731], [6.72, 7.483, 2.819], [8.057, 3.421, 7.613], [0.055, 0.713, 5.266], [1.797, 9.604, 7.899], [0.3, 7.886, 3.052], [6.167, 2.167, 2.029], [9.437, 1.622, 2.652], [10.473, 6.116, 9.983], [2.849, 1.354, 5.817], [8.556, 7.064, 0.622], [8.498, 4.241, 10.36], [3.52, 6.624, 9.59], [0.245, 3.616, 8.123], [4.664, 9.298, 8.079], [3.411, 7.54, 2.926], [1.371, 2.099, 2.566], [10.555, 8.922, 6.089], [7.032, 6.537, 5.644], [7.057, 8.658, 9.54], [5.656, 3.482, 6.365], [5.276, 9.426, 4.884], [2.47, 1.241, 8.348], [7.662, 9.127, 6.326], [7.689, 0.362, 8.283], [2.412, 4.623, 3.153], [7.721, 4.789, 1.868], [0.537, 10.345, 2.309], [2.893, 4.266, 5.918], [2.061, 9.877, 5.208], [5.049, 0.008, 10.8], [9.856, 9.164, 8.933], [3.839, 7.119, 5.942], [5.619, 6.506, 7.988]]}}, "structure_relaxed_by_dft": {"cubic_cell_side_angstrom": 11.038, "positions_angstrom": {"Hf": [[1.55, 3.773, 1.466], [7.142, 10.419, 4.775], [6.968, 1.797, 7.016], [10.946, 5.993, 3.858], [3.48, 5.967, 4.16], [1.392, 0.239, 6.753]], "In": [[5.775, 2.88, 4.075], [7.801, 0.615, 1.91], [8.852, 8.364, 2.266], [9.625, 2.321, 4.649], [3.828, 2.71, 7.176], [3.601, 5.844, 7.608], [5.646, 8.122, 6.508], [1.69, 8.108, 6.34], [7.033, 3.252, 0.413], [1.419, 6.704, 9.905], [2.122, 2.76, 4.334], [9.628, 5.071, 0.677], [10.917, 9.976, 4.227], [3.815, 4.61, 10.546], [7.286, 10.601, 10.185], [3.852, 10.961, 4.476], [4.134, 0.049, 8.964], [5.089, 7.967, 9.628], [0.88, 4.8, 6.522], [5.132, 8.793, 2.498], [1.864, 8.765, 1.973], [0.586, 9.879, 9.622], [9.532, 4.53, 8.587], [11.001, 1.048, 1.43], [9.271, 10.424, 7.318], [8.838, 7.531, 9.631], [4.266, 1.164, 1.457], [8.944, 7.395, 6.035], [0.809, 2.109, 9.437], [7.342, 5.524, 3.804], [6.854, 5.073, 7.109], [6.596, 6.39, 0.971]], "O": [[3.315, 4.056, 8.63], [2.009, 5.306, 0.274], [3.572, 10.291, 2.385], [0.089, 3.024, 0.177], [10.907, 4.848, 2.21], [5.778, 4.824, 10.874], [8.526, 9.948, 0.867], [5.134, 7.818, 0.628], [10.911, 0.551, 8.098], [1.418, 8.496, 10.958], [0.973, 0.485, 10.746], [10.2, 5.764, 5.829], [1.503, 6.488, 7.726], [5.225, 4.969, 3.789], [8.839, 9.843, 3.786], [8.424, 0.796, 5.77], [5.289, 1.534, 8.126], [7.84, 1.405, 11.003], [6.353, 10.555, 2.895], [3.957, 1.862, 3.526], [0.234, 3.664, 4.797], [7.807, 3.495, 4.558], [5.931, 0.995, 5.319], [1.545, 6.507, 4.921], [8.509, 6.304, 7.941], [3.25, 2.824, 0.573], [9.077, 6.781, 3.803], [6.788, 7.504, 2.782], [8.064, 3.412, 7.547], [0.085, 0.807, 5.279], [1.794, 9.586, 7.893], [0.156, 7.822, 2.926], [6.144, 2.163, 2.017], [9.429, 1.602, 2.682], [10.478, 6.06, 9.918], [2.85, 1.374, 5.826], [8.632, 7.018, 0.621], [8.461, 4.218, 10.288], [3.501, 6.638, 9.588], [0.235, 3.569, 8.075], [4.674, 9.3, 8.071], [3.39, 7.532, 2.928], [1.374, 2.067, 2.544], [10.541, 8.934, 6.082], [6.981, 6.53, 5.627], [7.062, 8.618, 9.592], [5.64, 3.485, 6.349], [5.265, 9.4, 4.865], [2.477, 1.239, 8.351], [7.641, 9.113, 6.325], [7.677, 0.354, 8.27], [2.398, 4.612, 3.151], [7.728, 4.76, 1.846], [0.55, 10.336, 2.345], [2.889, 4.296, 5.894], [2.044, 9.892, 5.204], [5.068, 11.032, 10.809], [9.828, 9.172, 8.949], [3.813, 7.112, 5.93], [5.6, 6.504, 7.991]]}}, "run_times": ["r²SCAN response to a field in our DFT code, 4 runs (98 to 101 atoms): 32 to 40 s each on one H100."]}